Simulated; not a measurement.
{"formula": "CePt", "space_group": "Cmcm", "property": "magnetic ground state among collinear orders", "method": {"name": "r²SCAN", "program": "dft", "known_error": "On compounds of Ce, Yb and the actinides in our tests, it told rightly whether a magnet has a net moment or is an antiferromagnet in 29 of 41, and gave moments to 30 of 43 that have no magnetic order."}, "notes": ["The moments are spins alone, and a site's is that within a sphere whose radius is about 0.4 of its atom's shortest bond.", "The values with spin–orbit coupling rest on a further run, with no atom moved and the spins started along c. All the others leave it out. A small change in Ce's spin doesn't show that the coupling matters little.", "The polarisation is averaged over about 0.1 eV.", "One compound that might be among its lowest competing phases, Ce₅Pt₄ (structure by analogy, space group Pnma, with 36 atoms in its primitive cell), went uncalculated, so the energy above the hull may be too low.", "r²SCAN leaves the 4f electron of trivalent Ce at the Fermi level, which can make an insulator a metal. A partly filled 4f shell has several states in r²SCAN, and a calculation can end in one that is up to 0.1 eV per atom above the lowest.", "r²SCAN can give a metal moments that are too large, or that the real one lacks, and can choose the wrong order.", "The moment on Ce is the spin alone, without the orbital moment, which opposes the spin and is usually larger."], "caution": "Some of these results are doubtful; see the notes after them.", "values": {"magnetic_order": "ferromagnetic", "kind_of_order_is_decided_in_this_method": false, "net_moment_μB_per_formula_unit": 1.08, "magnetisation_T": 0.26, "site_moments_μB": {"Ce": 0.94}, "spin_polarisation_at_fermi_level_percent": 54, "with_spin_orbit": {"sizes_of_spin_moments_μB": {"Ce": 0.88}, "net_spin_moment_μB_per_formula_unit": 1.0}, "without_it_on_the_same_k_points": {"sizes_of_spin_moments_μB": {"Ce": 0.91}, "net_spin_moment_μB_per_formula_unit": 1.05}, "list_of_orders": [{"order": "parallel spins", "energy_meV_per_magnetic_atom": 0}, {"order": "spins opposed in none of the Ce–Ce pairs at 3.77 Å, 2/3 at 3.89 Å and none at 5.43 Å", "energy_meV_per_magnetic_atom": 4.3}, {"order": "spins opposed in none of the Ce–Ce pairs at 3.77 Å, 2/3 at 3.89 Å and all at 5.43 Å", "energy_meV_per_magnetic_atom": 4.8}, {"order": "spins opposed in half of the Ce–Ce pairs at 3.77 Å, 2/3 at 3.89 Å and half at 5.43 Å", "energy_meV_per_magnetic_atom": 5.6}, {"order": "spins opposed in all of the Ce–Ce pairs at 3.77 Å, 2/3 at 3.89 Å and none at 5.43 Å", "energy_meV_per_magnetic_atom": 6.5}]}, "structure": {"cell": {"a": 3.899, "b": 11.183, "c": 4.423}, "sites": [["Ce", "4c", 0, 0.1367, 0.25], ["Pt", "4c", 0, 0.4077, 0.25]], "relaxed_in": "r²SCAN", "starting_structure": "a measured one from the Crystallography Open Database"}, "measured": ["The measured magnetic order is ferromagnetic (quoted by Kemmer et al., Physical Review B, 2014).", "A real order can be non-collinear, or repeat over a longer distance than any of the few arrangements that are calculated."], "ground_state": {"method": "r²SCAN", "program": "dft", "energy_above_hull_meV_per_atom": 0}, "notes_on_the_results": {"notes": ["By their coarse meshes of k-points, the list's energies can be several meV off.", "Learned potentials relaxed some other structures of this formula and put them higher, and DFT didn't calculate them, so one may still be lower.", "The magnetic order is undecided, since the lowest states are too close to rank with confidence. One of them has opposed spins and no net moment, and the values are for another.", "This is the lowest state found from ten collinear starts. The list's distances and energies, per Ce, are from rougher runs with fewer k-points, on the structure relaxed from parallel spins. With the two compared states relaxed and with the full k-points, the best other state lies 2.5 meV per Ce higher. The list leaves out further states, from +6.4 up.", "Spin–orbit coupling takes the ground state's density of states at the Fermi level from 1.84 to 2.60 per eV per atom. So large a change may come from a sharp peak, and is then unreliable."]}}